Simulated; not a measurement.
{"formula": "Au2ZrSn", "space_group": "P4/mmm", "property": "Mössbauer parameters", "of": {"nucleus": "119Sn"}, "method": {"name": "r²SCAN", "program": "dft", "known_error": "In our tests its isomer shifts missed 27 measured ones by 0.12 mm/s on average, and its splittings were typically a quarter off, and too large for tin(II)."}, "notes": ["The parameters are for atoms at rest. Velocities are for the γ ray of 23.87 keV. The splitting has the sign of eQVzz, for the excited level's tabulated quadrupole moment Q of −132 mb (Stone, IAEA, INDC(NDS)-0833, 2021).", "The isomer shift is against CaSnO₃ or SnO₂, from the density at the nucleus by a straight line that is fitted to the measured shifts of 27 sites. How well it ranks similar crystals hasn't been tested.", "Spin–orbit coupling is left out, which can move the gradients at and beside Au and Sn. In our tests it moved some heavy elements' by next to nothing, and Bi's in Bi₂Se₃ by over half."], "structure": {"cell": {"a": 4.255, "c": 4.349}, "sites": [["Au", "2e", 0, 0.5, 0.5], ["Zr", "1a", 0, 0, 0], ["Sn", "1c", 0.5, 0.5, 0]], "relaxed_in": "r²SCAN", "starting_structure": "a calculated one from the Alexandria database"}, "values": {"sites": {"Sn": {"isomer_shift_mm_per_s": 1.95, "quadrupole_splitting_mm_per_s": -2.02, "Vzz_1e21_V_per_m2": 24.3, "asymmetry": 0, "Vzz_axis": "along c"}}}, "ground_state": {"method": "r²SCAN", "program": "dft", "energy_above_hull_meV_per_atom": 92, "magnetic_order": "none"}, "notes_on_the_results": {"notes": ["By Löwdin's projections, Sn's valence shell holds 1.49 s and 3.01 p electrons, of which the p orbital along the axis of Vzz holds 0.86 electrons, and the two across it 1.07 each on average. These counts move charge from anions to cations, so they compare only between sites with like neighbours, and to about 0.03 electron. In our tests such counts followed large changes of a gradient, but not always those of about 10%. In a few test crystals an s electron was worth about +3.6 mm/s of shift, and a p electron −0.4."]}, "run_times": {"this_property": ["r²SCAN single point with electric field gradients (4 atoms, 12,168 k-points): 17 s on 16 vCPUs (AMD EPYC).", "r²SCAN single point with electric field gradients (4 atoms, 5,096 k-points): 24 s on 4 vCPUs (AMD EPYC).", "r²SCAN single point (4 atoms, 2,560 k-points): 19 s on 4 vCPUs (AMD EPYC).", "Together these used 7.4 vCPU-minutes."]}}